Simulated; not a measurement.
{"formula": "ScHfB4", "space_group": "P6/mmm", "property": "electron–phonon coupling and superconductivity", "method": {"name": "Harmonic phonons and their coupling to the electrons by linear response in r²SCAN, without spin–orbit coupling, and then the isotropic Eliashberg equations, with an assumed μ* of 0.13, the conventional value (arXiv:cond-mat/9604124), which we take at the phonons' root mean square energy", "program": "dft", "known_error": "In our tests on 39 superconductors it gave 0.3 to 5.5 times the measured transition temperature, and typically 1.3 times, on 20 its λ was typically 1.5 times the value inferred from experiment, and a few metals that hardly superconduct, or don't, got transitions of up to 12 K."}, "notes": ["The mesh of phonons stands for a supercell 13 Å wide. The electrons' smearing of 0.4 eV, with which the phonons were calculated, can hide a weak charge-density wave. For the sums over the Fermi surface, the phonons and their coupling were interpolated onto a much denser mesh.", "A transition temperature of zero means that none was found down to 0.1 K."], "caution": "The crystal's structure or ground state is in some doubt; see the notes after the results.", "values": {"electron_phonon_coupling_lambda": 0.27, "lambda_by_the_element_that_moves": {"Sc": 0.07, "Hf": 0.05, "B": 0.16}, "three_lowest_branches_share_of_lambda_percent": 18, "most_strongly_coupled_share_of_the_zone_that_gives_half_of_lambda_percent": 42, "superconducting_temperature_K": 0.0, "superconducting_temperature_at_other_mu_star_K": {"0.10": 0, "0.16": 0}, "superconducting_temperature_anisotropic_K": 0.0, "sommerfeld_coefficient_with_phonon_enhancement_mJ_per_K2_per_mol_of_formula_units": 3.9, "states_of_both_spins_at_fermi_level_per_eV_per_atom": 0.21, "plasma_energy_eV": 5.5, "root_mean_square_fermi_speed_1e6_m_per_s": 0.73, "coupling_weighted_logarithmic_mean_phonon_energy_meV": 49, "coupling_weighted_root_mean_square_phonon_energy_meV": 60, "lambda_times_mean_square_phonon_energy_meV2": 960, "phonon_energy_below_which_half_of_lambda_lies_meV": 62, "highest_phonon_energy_meV": 100}, "structure": {"cell": {"a": 3.137, "c": 7.014}, "sites": [["Sc", "1a", 0, 0, 0], ["Hf", "1b", 0, 0, 0.5], ["B", "4h", "1/3", "2/3", 0.2519]], "relaxed_in": "r²SCAN", "starting_structure": "a calculated one, made by putting other elements into a structure from the Materials Project or the Crystallography Open Database and relaxing it with the learned potential PET-OMat"}, "ground_state": {"method": "r²SCAN", "program": "dft", "energy_above_hull_meV_per_atom": 5, "magnetic_order": "none"}, "notes_on_the_results": {"notes": ["With an eighth of the points on the mesh for the Fermi surface, λ comes out within 1%. The full mesh's density of states is within 3% of the converged one. The phonons' own mesh wasn't refined.", "The remaining notes are on the crystal's structure and ground state.", "Another structure of this formula, one from OQMD in space group Immm, lies 5 meV per atom below the crystal."]}, "run_times": {"this_property": ["r²SCAN single point, 2 runs (6 atoms): 3 s (256 k-points) and 4 s (1,792 k-points) on 4 vCPUs.", "r²SCAN relaxation (6 atoms, 864 k-points, 4 steps): 9 s on 4 vCPUs (Intel Xeon 6975P-C).", "r²SCAN DFPT electron–phonon coupling with its ground state, Boltzmann resistivity and Eliashberg equations (6 atoms, 864 k-points, 32-point q-mesh, 10,976-point fine k- and q-mesh): 8.5 min on 16 vCPUs (Intel Xeon).", "Together these used 2.3 vCPU-hours."]}}